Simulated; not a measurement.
{"formula": "ZrRh3", "space_group": "Pm-3m", "property": "sound speeds, the Debye temperature, and rough estimates of the thermal conductivity", "method": {"name": "Christoffel's equation for sound, starting from the crystal as relaxed in AM05", "program": "VASP 6.6.1", "run_in": "AM05", "by_quantity": ["Debye temperature, longitudinal speed of sound, transverse speed of sound: AM05, from the elastic constants"], "in_general": "The elastic constants, from strained cells in the ground state's own method, give the speeds and the Debye temperature. Cahill's model gives the conductivity of a glass, and Slack's formula a rough one for the crystal, with no scattering calculated and the anharmonicity guessed from Poisson's ratio. In our test on 51 measured crystals, with r²SCAN's elastic constants, Slack's was typically off by a factor of 2.6, either way. The ground state's own program gives the stresses. Our own scripts fit the elastic constants to them, and apply the published formulas."}, "values": {"longitudinal_sound_speed_of_a_polycrystal_in_km/s": 6.04, "shear_sound_speed_of_a_polycrystal_in_km/s": 3.37, "Debye_mean_of_the_sound_speeds_in_km/s": 3.72, "highest_sound_speed_in_any_direction_in_km/s": 6.39, "lowest_sound_speed_in_any_direction_in_km/s": 2.8, "acoustic_impedance_of_a_polycrystal_in_MRayl": 67.7, "Debye_temperature_from_the_elastic_constants_in_K": 452, "least_lattice_thermal_conductivity_at_300_K_by_Cahill's_model_in_W/(m_K)": 1.02, "lattice_thermal_conductivity_at_300_K_by_Slack's_formula_in_W/(m_K)": null}, "structure": {"cell": {"a": 3.899}, "sites": [["Zr", "1a", 0, 0, 0], ["Rh", "3c", 0, 0.5, 0.5]], "relaxed_in": "AM05", "starting_structure": "a measured one from the Crystallography Open Database"}, "notes_on_the_results": {"notes": ["Sound, from the elastic constants by VASP's AM05: in a polycrystal 6.04 km/s lengthwise and 3.37 in shear, from a bulk modulus of 239 GPa, a shear modulus of 127 GPa and a density of 11.21 g/cm³. Its acoustic impedance is 67.7 MRayl.", "The three waves' speeds in km/s are 5.63, 3.82 and 3.82 along a. Over all directions they range from 2.80 to 6.39.", "Debye temperature: 452 K, from a mean speed of 3.72 km/s, which is over the single crystal's directions and weights the slowest waves most.", "Cahill's model gives 1.02 W/(m K) at 300 K for the conductivity that its lattice would have as a glass, which is roughly the least that it could have.", "In AM05 it is a metal, whose electrons carry and scatter heat, so Slack's estimate is left out."]}, "run_times": {"this_calculation": ["The learned potential PET-OMat, finite-difference Hessian to precondition DFT's relaxation, 2 runs (4 atoms): 1 s each on 4 vCPUs (Intel Xeon).", "VASP, AM05 relaxation in a fixed cell for the elastic constants, 2 runs (4 atoms, 19×19×19 k-mesh, 1 step): 2.7 to 5.6 min each on 16 vCPUs (AMD EPYC).", "Together these used 2.2 vCPU-hours."]}}